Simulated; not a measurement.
{"formula": "CsBiHg2S4", "space_group": "I222", "property": "band gap", "method": {"name": "HSE06, without phonons or spin–orbit coupling, but for the values that name the coupling", "program": "dft", "known_error": "In our tests on 56 compounds of Tl, Pb or Bi, HSE06 without spin–orbit coupling missed the measured gap by 0.5 eV on average, and was usually too wide."}, "notes": ["HSE06's band edges were sought on its k-mesh, at points where the ground state's bands lie at or near their edges, and where its own levels pointed to a narrower gap. So a place that symmetry doesn't fix is usually taken from those bands, and is only rough.", "The change that spin–orbit coupling makes to the gap is from HSE06 made self-consistent with it.", "In our tests on 16 gaps under 4 eV, HSE06 with the coupling was 0.2 eV narrower than measured on average, and it can be 1 eV narrower in an ionic crystal.", "Coordinates of k are in the reciprocal axes of the conventional cell."], "structure": {"cell": {"a": 6.929, "b": 8.097, "c": 8.852}, "sites": [["Cs", "2a", 0, 0, 0], ["Bi", "2c", 0, 0, 0.5], ["Hg", "4j", 0, 0.5, 0.1841], ["S", "8k", 0.2363, 0.1815, 0.3189]], "relaxed_in": "r²SCAN+rVV10", "starting_structure": "a calculated one from the Alexandria database"}, "values": {"band_gap_eV": 2.07, "gap_type": "indirect", "valence_top_at": "near k = (0.17, 0, 0.36)", "conduction_bottom_at": "near k = (0.69, 0, 0)", "least_direct_gap_eV": 2.14, "least_direct_gap_at": "near k = (0.69, 0, 0)", "band_gap_with_spin_orbit_eV": 1.72, "least_direct_gap_with_spin_orbit_eV": 1.77}, "ground_state": {"method": "r²SCAN+rVV10", "program": "dft", "energy_above_hull_meV_per_atom": 96, "band_gap_eV": 1.61, "band_gap_with_spin_orbit_eV": 1.31, "magnetic_order": "none"}, "run_times": {"this_property": ["HSE06 single point with band energies, 2 runs (8 atoms): 15 s (16 k-points, bands at 4 k-points) and 35 s (45 k-points, bands at 8 k-points) on 16 vCPUs (Intel Xeon).", "HSE06+SOC single point with band energies (8 atoms, 16 k-points, bands at 4 k-points): 2.7 min on 16 vCPUs (Intel Xeon).", "Together these used 57 vCPU-minutes."]}}